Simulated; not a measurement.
{"formula": "InGaO3", "space_group": "R-3", "property": "thermal expansion", "method": {"name": "the quasi-harmonic approximation to first order (Grüneisen's relation), by finite displacements in r²SCAN", "program": "The DFT code for the forces and stresses, with our own scripts for the phonons and their sums", "known_error": "In our test of r²SCAN on 31 insulators without moments, mostly simple and all bonded in three dimensions, the mean coefficient near 300 K was typically 9% from the measured one, and nine in ten were within 20%, while the seven whose axes were compared, all uniaxial, were typically 1 × 10⁻⁶/K off along an axis and 4 at worst, which a crystal that expands more may exceed."}, "notes": ["The phonons are frozen waves at 2 special wavevectors, in supercells of up to 40 atoms, with the crystal pulled and pushed by up to 0.8%.", "The modes and the stiffness are kept as at 0 K, so above 300 K a real crystal's coefficient usually rises further than these do.", "The full quasi-harmonic approximation, which lets the crystal soften as it swells and here, as a simplification, takes each frequency as a straight line in the strain, tends to overshoot in insulators.", "The listed modes are at the volume of 0 K, and their Grüneisen parameters are for pressure from all sides. A single mode's is less sure than a group's, above all at a low frequency.", "Left out are defects, melting and other changes of phase, and any anharmonicity beyond the modes' shift with strain.", "A mean coefficient is over the directions, and at one temperature unless a range is named. The bulk moduli are Reuss's bound. Those at 0 and 300 K are the static lattice's at those temperatures' volumes, so they have only the softening that comes from swelling. The modes are grouped by frequency, and their Grüneisen parameters are weighted by heat capacity. Those, the thermal pressures and any compliances are at the volume of 0 K with zero-point motion, and the mean coefficient is the thermal pressure over three times the modulus there.", "Wavevectors q are in the reciprocal axes of the conventional cell.", "The remaining notes are on the crystal's structure and ground state.", "The gap of an oxide of Zn, Cd, In or tetravalent Sn in r²SCAN is often half the real one."], "values": {"mean_linear_expansion_at_300_K_1e-6_per_K": 6.8, "expansion_by_axis_at_300_K_1e-6_per_K": {"a": 6.3, "b": 6.3, "c": 7.9}, "thermal_pressure_by_axis_at_300_K_MPa_per_K": {"a": 4.1, "b": 4.1, "c": 3.8}, "compliances_at_0_K_per_TPa": {"S11 + S12": 2.51, "S13": -1.05, "S33": 4.31}, "mean_linear_expansion_by_temperature_1e-6_per_K": {"100 K": 2.3, "200 K": 5.2, "300 K": 6.8, "400 K": 7.6, "500 K": 8.1, "700 K": 8.5, "1000 K": 8.8, "1300 K": 8.9}, "mean_linear_expansion_from_300_to_1000_K_1e-6_per_K": 8.3, "fully_quasi_harmonic_expansion_at_300_K_1e-6_per_K": 7.0, "mean_gruneisen_parameter_at_300_K": 1.39, "mean_frequency_by_third_of_the_modes_cm-1": {"lowest": 157, "middle": 335, "highest": 555}, "gruneisen_parameter_by_third_of_the_modes": {"lowest": 1.2, "middle": 1.4, "highest": 1.6}, "part_of_mean_expansion_by_third_of_the_modes_1e-6_per_K": {"lowest": 2.4, "middle": 2.5, "highest": 2.0}, "thermal_pressure_at_300_K_MPa_per_K": 4.0, "zero_point_swelling_percent_of_volume": 0.72, "volume_at_300_K_Å3_per_atom": 11.24, "density_at_300_K_g_per_cm3": 6.87, "static_bulk_modulus_GPa": 200, "bulk_modulus_at_0_K_GPa": 195, "bulk_modulus_at_300_K_GPa": 193, "heat_capacity_at_constant_pressure_at_300_K_J_per_K_mol_atoms": 19.5, "specific_heat_at_300_K_J_per_g_K": 0.42, "calculated_wavevectors": [{"at": "q = (0, 0, 3/4)", "percent_of_zone": 25.0, "modes_as_cm-1_and_gruneisen_parameter": [[57, 1.7], [57, 1.7], [107, 0.7], [129, 1.5], [158, 1.7], [158, 1.7], [186, 1.55], [212, 1.14], [212, 1.14], [260, 1.15], [263, 1.43], [263, 1.43], [296, 1.25], [296, 1.25], [319, 1.23], [319, 1.23], [384, 2.23], [384, 2.23], [408, 0.96], [421, 0.99], [426, 2.11], [426, 2.11], [530, 1.67], [530, 1.67], [532, 1.5], [569, 1.39], [621, 1.65], [621, 1.65], [636, 1.48], [656, 1.49]]}, {"at": "q = (0, 1/2, 1/4)", "percent_of_zone": 75.0, "modes_as_cm-1_and_gruneisen_parameter": [[100, 0.8], [107, 1.1], [112, 0.9], [121, 0.6], [147, 1.5], [159, 1.1], [190, 1.04], [197, 1.19], [219, 1.68], [229, 1.15], [253, 1.73], [276, 1.35], [297, 1.3], [303, 1.34], [309, 1.22], [353, 1.36], [356, 1.16], [382, 1.36], [393, 2.09], [441, 1.78], [444, 1.82], [468, 1.69], [495, 2.11], [504, 1.72], [535, 1.49], [556, 1.65], [603, 1.47], [636, 1.56], [646, 1.5], [653, 1.46]]}]}, "measured": ["Measured on InGaO3 (P63/mmc): volume 11.42 Å³/atom (diffraction)."], "structure": {"cell": {"a": 5.226, "c": 14.113}, "sites": [["In", "6c", 0, 0, 0.1382], ["Ga", "6c", 0, 0, 0.3504], ["O", "18f", 0.0223, 0.3797, 0.9216]], "relaxed_in": "r²SCAN", "starting_structure": "a calculated one from the Alexandria database"}, "ground_state": {"method": "r²SCAN", "program": "dft", "energy_above_hull_meV_per_atom": 44, "magnetic_order": "none"}, "notes_on_the_results": {"notes": ["As a check, a set that samples the zone more coarsely (one special wavevector, in a supercell of 20 atoms) gives a mean coefficient of 6.8 × 10⁻⁶/K and a mean Grüneisen parameter of 1.38, both at 300 K. Along an axis the two sets' coefficients differ by up to 0.3 × 10⁻⁶/K. Both sets were chosen by the learned potentials PET-OMAD and PET-MAD, which give 8.6 and 7.0 × 10⁻⁶/K for the mean coefficient at 300 K, on structures that the potentials relaxed and DFT didn't.", "In the coarser set of wavevectors, the Grüneisen parameters of the groups of modes differ by up to 0.03, and their mean frequencies by up to 3%.", "No mode at these wavevectors has a negative Grüneisen parameter.", "In DFT the crystal has no imaginary mode at the wavevectors that were calculated for these numbers, near the volume that zero-point motion gives it. It is stable throughout the zone in the learned potentials PET-OMAD, PET-MAD and PET-OMat, on structures that the potentials relaxed and DFT didn't.", "A separate calculation of its harmonic spectrum, by frozen waves, found no imaginary mode at its own wavevectors.", "The remaining notes are on the crystal's structure and ground state.", "The crystal lies 44 meV per atom above another structure of this formula, a measured one (COD 4031807) in space group P6_3/mmc."]}, "run_times": {"this_property": ["The learned potential PET-OMAD, relaxation, and quasi-harmonic phonons in supercells (10-atom unit cell): 67 s on 4 vCPUs (AMD EPYC).", "The learned potential PET-MAD, relaxation, and quasi-harmonic phonons in supercells (10-atom unit cell): 56 s on 4 vCPUs (Intel Xeon).", "The learned potential PET-OMat, relaxation, and quasi-harmonic phonons in supercells (10-atom unit cell): 55 s on 4 vCPUs (Intel Xeon).", "r²SCAN single point, 20 runs (10 atoms, 6×6×6 k-mesh): 7 to 13 s each on 4 vCPUs (Intel Xeon), summing to 3.2 min.", "r²SCAN single point, 144 runs: from 5 s (20 atoms, 108 k-points) to 58 s (40 atoms, 60 k-points) on 16 vCPUs, summing to 68 min.", "Together these used 18 vCPU-hours."]}}